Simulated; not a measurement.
{"formula": "Fe2CrO4", "space_group": "P4_1", "property": "orbital make-up of the electronic states", "method": {"name": "r²SCAN+U (U = 2.5 eV on Fe and 1 eV on Cr), with Löwdin's projections of the states", "program": "our DFT code", "known_error": "In our tests on eleven compounds of Cr to Ni, VASP's U, which acts on other orbitals than our DFT code's, gave the d states 1 to 9 points more of the valence edge, in one made the lowest empty state another band's, and moved the d states' centre up by up to 0.4 eV and the anion's p down by up to 0.6 in the five where those were compared, while another choice of orbitals often changes a share by 10 to 60% of itself."}, "notes": ["Our DFT code projects the states on free atoms' orbitals, made orthogonal by Löwdin's method, and our own script averages over energy, so counts and shares are approximate.", "A shell's centre is the mean energy of the middle 80% of its filled states, over all its element's atoms, and its marks are the means around their 10% and 90% points. Its count includes its share of the bonds, so a formally empty shell has one too.", "What a shell has below the lowest energy that is counted, as in the 2s bands of N, O and F, is left out, so its count can be short.", "Energies are from the valence-band top, and states are counted down to −12 eV. A shell may have gaps between its marks, so its centre is a mean and needn't be a level. Weight in a distant band can pull a mark far out, and the centre too.", "The U lowers the filled states of the shell that it acts on and raises the empty ones, so these figures depend on its size.", "The shares of the highest filled and the lowest empty state are means over any states that are degenerate with them. Those within 0.3 eV can differ, since a flatter band nearby can outweigh that state.", "The rest of the states lies in shells that aren't named, such as most elements' outer s, or in no orbital, as between the atoms. Most metals' empty p shells aren't projected on, so their neighbours' counts and shares take in part of that weight.", "The remaining notes are on the crystal's structure and ground state.", "In our tests on oxides, the gap in r²SCAN with a U missed measured ones by 0.5 eV on average, and was about as often too wide as too narrow.", "r²SCAN+U can choose the wrong magnetic order, or give one to a crystal that really has none.", "With a U, an order of the d orbitals can distort a crystal far more than it really does."], "caution": "The crystal's structure or ground state is in some doubt; see the notes after the results.", "values": {"filled_shells": {"Fe 3d": {"electrons_per_atom": 6.0, "centre_eV": -4.93, "lower_mark_eV": -7.8, "upper_mark_eV": -1.0}, "Cr 3d": {"electrons_per_atom": 4.1, "centre_eV": -3.2, "lower_mark_eV": -6.6, "upper_mark_eV": -1.2}, "O 2p": {"electrons_per_atom": 5.1, "centre_eV": -4.54, "lower_mark_eV": -7.0, "upper_mark_eV": -2.2}}, "shares_within_0.3_eV_of_the_valence_band_top_percent": {"Fe 3d": 88, "O 2p": 10, "Cr 3d": 1, "the rest": 1}, "shares_within_0.3_eV_of_the_conduction_band_bottom_percent": {"Fe 3d": 76, "Cr 3d": 12, "O 2p": 7, "the rest": 4}, "shares_of_the_highest_filled_state_percent": {"Fe 3d": 86, "O 2p": 13, "the rest": 1}, "shares_of_the_lowest_empty_state_percent": {"Fe 3d": 77, "Cr 3d": 15, "O 2p": 2, "the rest": 6}, "other_spins_edge_below_the_valence_band_top_eV": 0.7, "other_spins_edge_above_the_conduction_band_bottom_eV": 1.05, "top_and_bottom_have_opposite_spins": true}, "structure": {"cell": {"a": 5.94, "c": 8.389}, "sites": [["Fe", "4a", 0.0019, 0.242, 0], ["Fe", "4a", 0.2544, 0.2585, 0.3772], ["Cr", "4a", 0.247, 0.4999, 0.7529], ["O", "4a", 0.0079, 0.2697, 0.7482], ["O", "4a", 0.0179, 0.7423, 0.7586], ["O", "4a", 0.2563, 0.5196, 0.5143], ["O", "4a", 0.2673, 0.4894, 0.9889]], "relaxed_in": "r²SCAN+U (U = 2.5 eV on Fe and 1 eV on Cr)", "starting_structure": "a calculated one from the Open Quantum Materials Database"}, "ground_state": {"method": "r²SCAN+U", "program": "our DFT code", "energy_above_hull_meV_per_atom": 4, "magnetic_order": "ferrimagnetic"}, "notes_on_the_results": {"notes": ["The remaining notes are on the crystal's structure and ground state.", "The crystal's structure is within 0.1 Å of space group P4_122.", "The crystal's relaxation began in space group P4_122 with 28 atoms in the primitive cell, and didn't keep that symmetry.", "The electrons with a U may settle in several states, and this is the lowest that a search found in this cell."]}, "run_times": {"this_property": ["Our DFT code, r²SCAN+U single point with density of states (28 atoms, 75 k-points, 700-point k-mesh for the density of states, spin-polarised): 3.0 min on 16 vCPUs (AMD EPYC)."]}}